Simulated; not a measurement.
{"material": "amorphous Lu₂Zn₂O₅ on Si", "family": "amorphous insulators on silicon, germanium and other cubic channels", "design": {"channel": "Si", "host": "Lu", "guest": "Zn", "share": 0.5, "nitrogen": 0}, "what": "one cell of amorphous Lu₂Zn₂O₅", "formula": "Lu26Zn26O65", "method": "Quenched from the melt with the learned potential PET-MAD, which also gave the vibrations, and relaxed with its cell in r²SCAN (our DFT code). The gap with vibrations is from one snapshot, so its difference from the gap at rest is noisy. A gap is at Γ. It passes over one filled level for every 20 anions, and up to as many empty ones that are spread over fewer than ten atoms. The optical permittivity is from r²SCAN in VASP.", "check_against_measurements": {"summary": "This method failed its check, against internal photoemission from one group on 12 channels and photoemission from seven groups on silicon. Between channels, a change in the insulator's conduction edge over the channel's valence edge was 0.68 eV off (root mean square), where 0.5 was allowed and predicting no change gives 0.70. A change of insulator was 0.69 eV off for electrons, against 0.64, and 0.87 for holes, against 0.92. Without silica, both were about twice as far off as predicting no change. Against internal photoemission, the conduction edges of insulators other than silica lay 0.5 eV too low on silicon, on average, and 0.5 eV too high on germanium. Barriers for holes were 0.7 eV too high on average, and Al₂O₃'s and HfO₂'s on silicon 0.9 to 2.3 eV too high. Nine of the alloy channels weren't compared, SiGe among them. The channel's gap, which the barrier for electrons subtracts, is unchecked, as are the density, the permittivity and the bonds.", "properties": {}}, "caveats": ["By our own rule, a cell is partly crystallised if its cations' strongest Bragg peak is over half a perfect crystal's. Glassy ones have 0.15 to 0.4 of it, and some lie between.", "The hybrid's gaps of these glasses can miss those of real films by about 2 eV either way. Silica's is 9.9 eV against a measured 8.9 (Afanas'ev and Stesmans, 2000)."], "quench_ps": 15.0, "partly_crystallised": false, "density_g_cm3": 7.76, "optical_permittivity_zz": 3.746, "gap_ev": {"r2scan": 2.59, "hse06": 3.775, "dielectric_dependent_pbe0": 4.67, "dielectric_dependent_pbe0_with_vibrations": 4.524}, "cations": {"Lu": {"anions_around": 6.154, "median_bond_angstrom": 2.241}, "Zn": {"anions_around": 4.154, "median_bond_angstrom": 1.99}}, "largest_force_left_ev_angstrom": 0.055, "structure_from_learned_potential": {"lattice_angstrom": [[11.526, 0.0, 0.0], [0.0, 11.526, 0.0], [0.0, 0.0, 11.526]], "sites_fractional": [["O", 0.1218, 0.5546, 0.3058], ["O", 0.6324, 0.3518, 0.4229], ["O", 0.3165, 0.5174, 0.5342], ["Zn", 0.8052, 0.3565, 0.4369], ["Lu", 0.6502, 0.2158, 0.9739], ["O", 0.6098, 0.6174, 0.794], ["O", 0.668, 0.3185, 0.1402], ["Lu", 0.9665, 0.3214, 0.6263], ["Zn", 0.8058, 0.7001, 0.115], ["Lu", 0.4512, 0.3748, 0.4299], ["O", 0.5012, 0.8698, 0.0644], ["Lu", 0.5789, 0.7264, 0.9623], ["Lu", 0.1803, 0.6962, 0.2051], ["O", 0.7763, 0.9496, 0.72], ["Lu", 0.7035, 0.0656, 0.5809], ["O", 0.1335, 0.7042, 0.76], ["Lu", 0.4316, 0.0851, 0.4512], ["Zn", 0.434, 0.8459, 0.2192], ["Lu", 0.565, 0.7425, 0.66], ["Lu", 0.0776, 0.3023, 0.3339], ["O", 0.8629, 0.6984, 0.7154], ["O", 0.8387, 0.2425, 0.3143], ["O", 0.8311, 0.9877, 0.4622], ["O", 0.6938, 0.0252, 0.9627], ["Lu", 0.2471, 0.3592, 0.6055], ["Zn", 0.1071, 0.8771, 0.8023], ["O", 0.2419, 0.3404, 0.4042], ["O", 0.1736, 0.5841, 0.0474], ["O", 0.2858, 0.9785, 0.5191], ["O", 0.794, 0.8565, 0.165], ["O", 0.5524, 0.6119, 0.5238], ["Lu", 0.1378, 0.522, 0.8664], ["O", 0.8052, 0.2323, 0.5706], ["Zn", 0.6883, 0.6826, 0.4288], ["Zn", 0.0101, 0.5331, 0.096], ["O", 0.5382, 0.8457, 0.8145], ["Zn", 0.3065, 0.7137, 0.8217], ["Zn", 0.2634, 0.5038, 0.3619], ["O", 0.1278, 0.8685, 0.2673], ["O", 0.4565, 0.2269, 0.3196], ["O", 0.5735, 0.3894, 0.6708], ["O", 0.7292, 0.4075, 0.9291], ["O", 0.3204, 0.5512, 0.8242], ["O", 0.7649, 0.7271, 0.9454], ["Zn", 0.9159, 0.0395, 0.7655], ["Lu", 0.1216, 0.0495, 0.5669], ["Zn", 0.8476, 0.2922, 0.1557], ["O", 0.8523, 0.4156, 0.7373], ["O", 0.3603, 0.6983, 0.1667], ["O", 0.3726, 0.7597, 0.6551], ["O", 0.9618, 0.9333, 0.9013], ["Zn", 0.6485, 0.4767, 0.5478], ["Zn", 0.8457, 0.8264, 0.8357], ["Lu", 0.49, 0.4783, 0.8223], ["Zn", 0.6386, 0.4649, 0.0641], ["O", 0.2835, 0.862, 0.8789], ["Zn", 0.1135, 0.0393, 0.2494], ["O", 0.9532, 0.527, 0.9321], ["Zn", 0.0025, 0.6162, 0.6739], ["O", 0.7097, 0.0572, 0.2049], ["O", 0.4405, 0.0648, 0.8309], ["Lu", 0.3489, 0.1879, 0.1792], ["Lu", 0.1597, 0.1847, 0.821], ["O", 0.4908, 0.55, 0.9993], ["Lu", 0.9127, 0.3339, 0.9072], ["O", 0.3076, 0.296, 0.7753], ["O", 0.1636, 0.1892, 0.2022], ["O", 0.9739, 0.4037, 0.4552], ["O", 0.9587, 0.6654, 0.1897], ["O", 0.3636, 0.9931, 0.2761], ["O", 0.1251, 0.2235, 0.6268], ["O", 0.3966, 0.2437, 0.5552], ["Zn", 0.9477, 0.8408, 0.2559], ["O", 0.3121, 0.3579, 0.0909], ["Lu", 0.9529, 0.5925, 0.3872], ["Lu", 0.7074, 0.9098, 0.3343], ["Lu", 0.3746, 0.991, 0.9761], ["Zn", 0.9022, 0.0938, 0.3587], ["O", 0.5605, 0.7689, 0.3203], ["O", 0.5087, 0.3087, 0.8936], ["Lu", 0.3662, 0.9433, 0.7058], ["Zn", 0.4377, 0.6669, 0.4181], ["O", 0.1035, 0.3411, 0.921], ["Lu", 0.2247, 0.6704, 0.5757], ["O", 0.7817, 0.5419, 0.4622], ["Lu", 0.854, 0.0072, 0.0589], ["O", 0.4902, 0.1283, 0.0727], ["O", 0.2835, 0.7291, 0.4064], ["O", 0.5105, 0.0399, 0.6185], ["Lu", 0.4811, 0.2113, 0.7218], ["Zn", 0.1422, 0.3048, 0.0789], ["O", 0.4277, 0.519, 0.3116], ["Lu", 0.7921, 0.5681, 0.838], ["O", 0.0051, 0.934, 0.6486], ["O", 0.0634, 0.1265, 0.4067], ["Zn", 0.2599, 0.8917, 0.3764], ["O", 0.1982, 0.0219, 0.7411], ["O", 0.6592, 0.6196, 0.1283], ["Zn", 0.5993, 0.9964, 0.101], ["O", 0.8489, 0.1975, 0.0176], ["Zn", 0.7227, 0.3104, 0.7057], ["O", 0.0948, 0.4695, 0.6821], ["Zn", 0.3575, 0.2751, 0.9468], ["O", 0.9984, 0.3752, 0.1595], ["Lu", 0.6442, 0.2097, 0.292], ["O", 0.8509, 0.765, 0.3818], ["Zn", 0.5143, 0.6237, 0.2093], ["Lu", 0.8734, 0.8279, 0.5651], ["O", 0.9655, 0.1956, 0.7874], ["O", 0.6116, 0.0611, 0.413], ["O", 0.6805, 0.8224, 0.538], ["Zn", 0.336, 0.5287, 0.0647], ["O", 0.663, 0.1668, 0.7678], ["O", 0.9534, 0.0145, 0.2143], ["O", 0.0357, 0.6861, 0.5235], ["O", 0.2576, 0.1384, 0.9856], ["Zn", 0.6252, 0.991, 0.8154]]}, "structure_after_r2scan": {"lattice_angstrom": [[11.707, 0.162, 0.174], [0.162, 11.247, 0.267], [0.174, 0.267, 11.858]], "sites_fractional": [["O", 0.1319, 0.567, 0.3047], ["O", 0.6244, 0.3566, 0.4294], ["O", 0.3124, 0.5241, 0.5501], ["Zn", 0.8022, 0.3737, 0.4295], ["Lu", 0.6378, 0.2327, 0.9982], ["O", 0.6143, 0.6362, 0.7989], ["O", 0.6095, 0.3244, 0.1477], ["Lu", 0.9661, 0.3287, 0.6261], ["Zn", 0.8029, 0.7038, 0.118], ["Lu", 0.4422, 0.3686, 0.4206], ["O", 0.5089, 0.8665, 0.0693], ["Lu", 0.5856, 0.7311, 0.9643], ["Lu", 0.1724, 0.6965, 0.1785], ["O", 0.7797, 0.9413, 0.7292], ["Lu", 0.6867, 0.023, 0.5746], ["O", 0.1381, 0.6943, 0.7675], ["Lu", 0.4331, 0.0667, 0.4491], ["Zn", 0.4488, 0.8501, 0.2256], ["Lu", 0.5615, 0.7674, 0.6656], ["Lu", 0.1017, 0.3181, 0.332], ["O", 0.8717, 0.6963, 0.717], ["O", 0.8281, 0.2565, 0.3129], ["O", 0.8302, 0.9872, 0.4507], ["O", 0.6968, 0.0436, 0.9571], ["Lu", 0.2447, 0.3575, 0.605], ["Zn", 0.114, 0.866, 0.8309], ["O", 0.2513, 0.3605, 0.4104], ["O", 0.1684, 0.5798, 0.0375], ["O", 0.277, 0.9703, 0.5163], ["O", 0.8228, 0.8691, 0.1618], ["O", 0.5574, 0.6355, 0.5351], ["Lu", 0.1403, 0.5022, 0.8652], ["O", 0.8234, 0.2353, 0.5581], ["Zn", 0.6953, 0.6931, 0.4379], ["Zn", 0.0061, 0.5214, 0.0889], ["O", 0.5299, 0.8661, 0.8333], ["Zn", 0.3068, 0.7002, 0.8347], ["Zn", 0.2702, 0.545, 0.3816], ["O", 0.1148, 0.8692, 0.2629], ["O", 0.4561, 0.2205, 0.3213], ["O", 0.5778, 0.3964, 0.6809], ["O", 0.6915, 0.4273, 0.9315], ["O", 0.3289, 0.5326, 0.8545], ["O", 0.7705, 0.7232, 0.9502], ["Zn", 0.9199, 0.0333, 0.7505], ["Lu", 0.119, 0.0527, 0.5602], ["Zn", 0.9051, 0.2405, 0.1675], ["O", 0.8375, 0.4002, 0.7448], ["O", 0.3466, 0.7234, 0.1809], ["O", 0.3713, 0.7519, 0.6798], ["O", 0.9644, 0.9247, 0.8964], ["Zn", 0.6321, 0.4815, 0.544], ["Zn", 0.8517, 0.8195, 0.8346], ["Lu", 0.5165, 0.4792, 0.8397], ["Zn", 0.6419, 0.4762, 0.0837], ["O", 0.2758, 0.8523, 0.8903], ["Zn", 0.0924, 0.049, 0.2549], ["O", 0.9504, 0.5148, 0.9294], ["Zn", 0.0128, 0.6179, 0.6801], ["O", 0.6989, 0.0675, 0.1936], ["O", 0.4042, 0.0739, 0.8041], ["Lu", 0.3644, 0.1769, 0.1817], ["Lu", 0.1605, 0.1717, 0.8188], ["O", 0.4837, 0.5675, 0.0155], ["Lu", 0.9137, 0.324, 0.9026], ["O", 0.2937, 0.2989, 0.7728], ["O", 0.1874, 0.1848, 0.2203], ["O", 0.9833, 0.4053, 0.452], ["O", 0.9536, 0.6525, 0.1852], ["O", 0.3692, 0.9918, 0.2858], ["O", 0.1214, 0.2242, 0.623], ["O", 0.3979, 0.2315, 0.5552], ["Zn", 0.9543, 0.827, 0.2519], ["O", 0.3131, 0.3412, 0.0761], ["Lu", 0.9636, 0.5929, 0.3909], ["Lu", 0.7191, 0.9228, 0.3222], ["Lu", 0.3857, 0.98, 0.9592], ["Zn", 0.8906, 0.1396, 0.4266], ["O", 0.5759, 0.796, 0.3316], ["O", 0.5046, 0.2953, 0.885], ["Lu", 0.3479, 0.9406, 0.6998], ["Zn", 0.4598, 0.6854, 0.4135], ["O", 0.0967, 0.3205, 0.9263], ["Lu", 0.233, 0.6839, 0.5862], ["O", 0.7839, 0.5422, 0.466], ["Lu", 0.8612, 0.0147, 0.0402], ["O", 0.4811, 0.1168, 0.0542], ["O", 0.299, 0.7349, 0.4235], ["O", 0.5054, 0.9665, 0.6], ["Lu", 0.4747, 0.2236, 0.7181], ["Zn", 0.1501, 0.27, 0.0759], ["O", 0.435, 0.5375, 0.3257], ["Lu", 0.7911, 0.5675, 0.8358], ["O", 0.9907, 0.9465, 0.6246], ["O", 0.0549, 0.1358, 0.4031], ["Zn", 0.2536, 0.889, 0.3644], ["O", 0.175, 0.0054, 0.7361], ["O", 0.6517, 0.6328, 0.1365], ["Zn", 0.603, 0.9954, 0.0935], ["O", 0.8282, 0.2192, 0.0241], ["Zn", 0.7218, 0.2934, 0.6872], ["O", 0.0889, 0.4606, 0.6922], ["Zn", 0.3526, 0.2564, 0.9367], ["O", 0.0223, 0.365, 0.1653], ["Lu", 0.6478, 0.2196, 0.2958], ["O", 0.8571, 0.7634, 0.3797], ["Zn", 0.4832, 0.6146, 0.184], ["Lu", 0.8863, 0.8214, 0.5579], ["O", 0.9668, 0.1868, 0.7898], ["O", 0.6137, 0.0622, 0.4111], ["O", 0.6991, 0.825, 0.551], ["Zn", 0.3277, 0.507, 0.031], ["O", 0.6432, 0.1438, 0.7136], ["O", 0.9721, 0.0799, 0.1551], ["O", 0.0408, 0.6856, 0.5263], ["O", 0.2496, 0.121, 0.9806], ["Zn", 0.639, 0.9956, 0.8183]]}, "run_times": ["r²SCAN and HSE06 on the channel's crystal in our DFT code (8 atoms): 26 s on 16 vCPUs (Intel Xeon).", "melt, quench and vibrations of the glass with PET-MAD, 6 runs (117 atoms): 1,003 to 3,613 s each on 4 vCPUs (AMD EPYC, Intel Xeon).", "r²SCAN relaxation of the glass in our DFT code, 6 runs (117 atoms): 285 to 1,067 s each on 16 vCPUs (AMD EPYC, Intel Xeon).", "levels of the glass in our DFT code, once with HSE06 and twice with dielectric-dependent PBE0, 6 runs (117 atoms): 685 to 1,386 s each on 16 vCPUs (AMD EPYC, Intel Xeon).", "melt and quench of the insulator on the channel with PET-MAD, 10 runs (230 atoms): 539 to 2,230 s each on 16 vCPUs (AMD EPYC, Intel Xeon).", "r²SCAN relaxation of the stack in our DFT code, 10 runs (230 atoms): 140 to 418 s each on 16 vCPUs (AMD EPYC, Intel Xeon)."]}